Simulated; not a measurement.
{"formula": "Tl2Al2Sb2O7", "space_group": "P-3m1", "property": "orbital make-up of the electronic states", "method": {"name": "r²SCAN, with Löwdin's projections of the states", "program": "our DFT code", "known_error": "In our tests on 61 crystals, our DFT code and VASP agreed within 0.05 eV on a centre and 1 point on a share nine times in ten, but another choice of orbitals often changes a share by 10 to 60% of itself, and typically moves a centre by 0.1 eV, or by 0.3 for an early metal's d and 0.7 for a metal's p."}, "notes": ["Our DFT code projects the states on free atoms' orbitals, made orthogonal by Löwdin's method, and our own script averages over energy, so counts and shares are approximate.", "A shell's centre is the mean energy of the middle 80% of its filled states, over all its element's atoms, and its marks are the means around their 10% and 90% points. Its count includes its share of the bonds, so a formally empty shell has one too.", "What a shell has below the lowest energy that is counted, as in the 2s bands of N, O and F, is left out, so its count can be short.", "Energies are from the valence-band top, and states are counted down to −12 eV, or −17 for Tl 6s and Sb 5s. A shell may have gaps between its marks, so its centre is a mean and needn't be a level. Weight in a distant band can pull a mark far out, and the centre too.", "The shares of the highest filled and the lowest empty state are means over any states that are degenerate with them. Those within 0.3 eV can differ, since a flatter band nearby can outweigh that state.", "The rest of the states lies in shells that aren't named, such as most elements' outer s, or in no orbital, as between the atoms.", "These states are calculated without spin–orbit coupling, which would split Sb 5p and Tl 6p.", "The remaining notes are on the crystal's structure and ground state.", "The gap in r²SCAN is typically 20 to 30% too narrow, by our tests."], "structure": {"cell": {"a": 5.686, "c": 8.345}, "sites": [["Tl", "2d", "1/3", "2/3", 0.4082], ["Al", "2c", 0, 0, 0.205], ["Sb", "2d", "1/3", "2/3", 0.8481], ["O", "1a", 0, 0, 0], ["O", "6i", 0.168, 0.832, 0.7193]], "relaxed_in": "r²SCAN", "starting_structure": "a calculated one, made by putting other elements into a structure from the Materials Project or the Crystallography Open Database and relaxing it with the learned potential PET-OMat"}, "values": {"filled_shells": {"Tl 6s": {"electrons_per_atom": 1.8, "centre_eV": -2.72, "lower_mark_eV": -4.9, "upper_mark_eV": -0.3}, "Tl 6p": {"electrons_per_atom": 0.6, "centre_eV": -2.55, "lower_mark_eV": -4.6, "upper_mark_eV": -0.8}, "Al 3p": {"electrons_per_atom": 0.7, "centre_eV": -3.37, "lower_mark_eV": -5.3, "upper_mark_eV": -1.6}, "Sb 5s": {"electrons_per_atom": 1.4, "centre_eV": -5.84, "lower_mark_eV": -8.0, "upper_mark_eV": -0.3}, "Sb 5p": {"electrons_per_atom": 1.6, "centre_eV": -2.95, "lower_mark_eV": -4.7, "upper_mark_eV": -0.3}, "O 2p": {"electrons_per_atom": 5.1, "centre_eV": -2.32, "lower_mark_eV": -5.2, "upper_mark_eV": -0.5}}, "shares_within_0.3_eV_of_the_valence_band_top_percent": {"O 2p": 56, "Tl 6s": 15, "Sb 5p": 14, "Sb 5s": 11, "Tl 6p": 1, "Al 3p": 1, "the rest": 2}, "shares_within_0.3_eV_of_the_conduction_band_bottom_percent": {"Sb 5p": 41, "Tl 6p": 26, "O 2p": 15, "Al 3p": 1, "the rest": 17}, "shares_of_the_highest_filled_state_percent": {"O 2p": 58, "Sb 5p": 14, "Tl 6s": 12, "Sb 5s": 11, "Tl 6p": 2, "the rest": 2}, "shares_of_the_lowest_empty_state_percent": {"Sb 5p": 40, "Tl 6p": 28, "O 2p": 14, "the rest": 17}}, "ground_state": {"method": "r²SCAN", "program": "our DFT code", "energy_above_hull_meV_per_atom": 12, "magnetic_order": "none"}, "run_times": {"this_property": ["Our DFT code, r²SCAN single point with density of states (13 atoms, 75 k-points, 847-point k-mesh for the density of states): 20 s on 16 vCPUs (Intel Xeon)."]}}